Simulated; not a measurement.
{"formula": "RbK2CoH6", "space_group": "Fm-3m", "property": "relaxed structure and formation energy", "method": {"name": "r²SCAN", "program": "dft", "known_error": "On compounds other than oxides and halides in our tests, it missed measured formation enthalpies by 0.06 eV per atom and volumes by 1.6% on average. Its competing phases and elements may have used any of our builds. Put on one zero, their energies agreed within 0.13 meV per atom in nine of ten, but about one magnetic run in fifty ended in another state."}, "notes": ["A learned potential took the relaxation's first steps, and DFT finished it. No distortion of lower symmetry was looked for, except any that an order of spins or orbitals brings, so the crystal may be unstable against one.", "The hull is built from a list of measured and predicted phases of these elements, in the same method. Most of those were relaxed by a learned potential and then loosely by DFT, which in a few left the potential's cell as it was.", "In our tests the cohesive energies of 22 transition metals missed by 0.4 eV per atom on average, and a compound carries its elements' errors in proportion.", "The formation energy leaves out zero-point energy, which matters with so much hydrogen.", "Our list of phases has no other structure of this formula, so none was compared.", "The gap in r²SCAN is typically 20 to 30% too narrow, by our tests."], "structure": {"cell": {"a": 8.302}, "sites": [["Rb", "4a", 0, 0, 0], ["K", "8c", 0.25, 0.25, 0.25], ["Co", "4b", 0.5, 0.5, 0.5], ["H", "24e", 0.3137, 0, 0]], "relaxed_in": "r²SCAN", "before_relaxation": {"source": "a calculated one from the Alexandria database", "space_group": "Fm-3m", "cell": {"a": 8.317}, "sites": [["Rb", "4a", 0, 0, 0], ["K", "8c", 0.25, 0.25, 0.25], ["Co", "4b", 0.5, 0.5, 0.5], ["H", "24e", 0.313, 0, 0]]}}, "values": {"formation_energy_eV_per_atom": -0.275, "energy_above_hull_meV_per_atom": 18, "cohesive_energy_eV_per_atom": 2.39, "band_gap_eV": 2.65, "gap_is_direct": true, "least_direct_gap_eV": 2.65, "density_g_per_cm3": 2.65, "volume_Å3_per_atom": 14.31, "magnetic_order": "none", "dimensions_of_bonding": 3, "is_polar": false, "nearest_neighbours_Å": {"Co–H": 1.55, "Rb–H": 2.6, "K–H": 2.98}, "neighbours": {"Rb": "6 H at 2.60 Å [RbH₆ octahedron]", "K": "12 H at 2.98 Å", "Co": "6 H at 1.55 Å [CoH₆ octahedron]", "H": "1 Co at 1.55 Å, 1 Rb at 2.60 Å and 4 K at 2.98 Å"}, "shortest_distances_of_other_pairs_Å": {"Rb–K": 3.59, "K–Co": 3.59}, "lowest_mixture_of_other_formulas": [{"formula": "K3CoH6", "space_group": "Pnma", "share_of_atoms": 0.667, "formation_energy_eV_per_atom": -0.303, "structure_is_by_analogy": true}, {"formula": "Rb3CoH6", "space_group": "Fm-3m", "share_of_atoms": 0.333, "formation_energy_eV_per_atom": -0.272, "structure_is_from": "Alexandria"}], "energy_above_that_mixture_meV_per_atom": 18}, "notes_on_the_results": {"notes": ["The formation energy is relative to bcc Rb, bcc K, ferromagnetic fcc Co (lower in r²SCAN than its usual form) and H₂ molecules.", "No moments survive from a start with parallel spins.", "The band gap is direct, at X. The valence bands are as high at W, to within 0.01 eV."]}, "run_times": {"relaxation_and_ground_state": ["The learned potential PET-OMat, first guess at the structure, which DFT may not use (10 atoms): 10 s on 4 vCPUs (AMD EPYC).", "r²SCAN single point, 2 runs (10 atoms): 4 s (7×7×7 k-mesh) and 7 s (4×4×4 k-mesh, spin-polarised) on 4 vCPUs (Intel Xeon).", "r²SCAN relaxation (10 atoms, 4×4×4 k-mesh, 4 steps): 9 s on 4 vCPUs (Intel Xeon).", "r²SCAN single point with band energies, 2 runs (10 atoms, 4×4×4 k-mesh): 7 s (bands at 14 k-points) and 9 s (bands at 33 k-points) on 4 vCPUs (Intel Xeon).", "Together these used 3.1 vCPU-minutes."]}}